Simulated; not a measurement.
{"formula": "Ni3Tl2S2", "space_group": "R-3m", "property": "magnetic ground state among collinear orders", "method": {"name": "r²SCAN", "program": "dft", "known_error": "On metals of V to Ni other than oxides and halides in our tests, it told rightly whether a magnet has a net moment or is an antiferromagnet in 82 of 96, made strong magnets' net moments 14% too large on average, and gave moments to 13 of 22 that have no magnetic order. Its competing phases and elements may have used one too. Put on one zero, their energies agreed within 0.13 meV per atom in nine of ten, but about one magnetic run in fifty ended in another state."}, "notes": ["The moments are spins alone, and a site's is that within a sphere whose radius is about 0.4 of its atom's shortest bond.", "The values with spin–orbit coupling rest on a further run, with no atom moved and the spins started along c. All the others leave it out.", "Moments that are too large can reverse the polarisation's sign, as they do in iron.", "In our tests r²SCAN made most magnetic metals' net moments too large, a few by over half. A weak moment can be several times too large, and even a large one may not be real."], "caution": "Some of these results are doubtful; see the notes after them.", "values": {"magnetic_order": "ferromagnetic", "kind_of_order_is_decided_in_this_method": false, "net_moment_μB_per_formula_unit": 0.39, "magnetisation_T": 0.038, "site_moments_μB": {"Ni": 0.13}, "spin_polarisation_at_fermi_level_percent": -2, "with_spin_orbit": {"net_spin_moment_μB_per_formula_unit": 0.39}, "without_it_on_the_same_k_points": {"net_spin_moment_μB_per_formula_unit": 0.4}, "list_of_orders": [{"order": "parallel spins", "energy_meV_per_magnetic_atom": -0.7}, {"order": "no moments", "energy_meV_per_magnetic_atom": 0}]}, "structure": {"cell": {"a": 5.487, "c": 13.879}, "sites": [["Ni", "9d", 0.5, 0, 0.5], ["Tl", "3a", 0, 0, 0], ["Tl", "3b", 0, 0, 0.5], ["S", "6c", 0, 0, 0.2719]], "relaxed_in": "r²SCAN", "starting_structure": "a calculated one from the Materials Project"}, "ground_state": {"method": "r²SCAN", "program": "dft", "energy_above_hull_meV_per_atom": 0}, "notes_on_the_results": {"notes": ["By their coarse meshes of k-points, the list's energies can be several meV off.", "The polarisation is averaged over about 0.1 eV, and is negative since it favours the minority spin.", "The magnetic order is undecided, since the lowest states are too close to rank with confidence. One of them has no moments, and the values are for another. DFT often gives a metal weak moments that the real one lacks, so this one's may not be real.", "No state is clearly lower than this one, of those found from eight collinear starts. The list's distances and energies, per Ni, are from rougher runs with fewer k-points, on the structure relaxed from parallel spins. With the full k-points, and relaxed only where that promised a gain, the best other state lies 1.2 meV per Ni higher. One rougher run, whose opposed spins are slight within the atomic spheres, ended 0.2 meV per Ni above parallel spins, and isn't counted among the other states."]}}